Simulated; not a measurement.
{"formula": "YbMnF6", "space_group": "P-1", "property": "refractive index and optical absorption", "method": {"name": "r²SCAN+U by independent particles, moved to HSE06's gap, without excitons, local fields, phonons or spin–orbit coupling", "program": "dft", "known_error": "We have no test on compounds of ytterbium, and in our tests on 54 other crystals with direct gaps over 1.2 eV, it missed the refractive index measured below the gap by 3% on average."}, "notes": ["Spin–orbit coupling, which is left out, splits a partly filled f shell, and may change the gap and this spectrum markedly.", "The onsets share the error of HSE06's gap. In our tests on 44 magnetic insulators of 3d metals, HSE06 missed the measured gap, mostly an edge of absorption, by 0.7 eV on average, and was usually too wide.", "Coordinates of k are in the reciprocal axes of the conventional cell.", "The remaining notes are on the crystal's structure and ground state.", "r²SCAN binds trivalent Yb too weakly, by about 0.6 eV for each Yb atom beyond its usual error, and divalent YbCl₂ by 0.4, in our tests against measurement. It also puts Yb's filled 4f levels too high, which narrows the gap of a compound of divalent Yb or closes it.", "Beside the open 4f shell of trivalent Ce, Eu or Yb, the gap in r²SCAN+U usually opens at the 4f levels, and was 4 to 8 times too narrow in our tests on five oxides.", "r²SCAN+U can choose the wrong magnetic order, or give one to a crystal that really has none.", "With a U, an order of the d orbitals can distort a crystal far more than it really does."], "caution": "Some of these results are doubtful; see the notes after them.", "values": {"refractive_index_at_long_wavelengths": 1.55, "electronic_permittivity": 2.39, "refractive_index_at_589_nm": 1.59, "refractive_index_at_589_nm_by_polarisation": {"at 14° from a": 1.51, "at 15° from c": 1.52, "nearly perpendicular to the ac plane": 1.72}, "birefringence_at_long_wavelengths": 0.14, "birefringence_at_589_nm": 0.212, "abbe_number": 14, "onset_of_direct_absorption_at_1_per_μm_eV": 3.47, "onset_above_band_gap_eV": 0.15, "onset_of_direct_absorption_at_10_per_μm_eV": 3.58, "direct_absorption_at_589_nm_per_μm": 0, "efficiency_of_an_ideal_solar_cell_0.5_μm_thick_by_direct_absorption_percent": 1.3}, "structure": {"cell": {"a": 5.372, "b": 5.413, "c": 5.623, "alpha": 61.79, "beta": 89.88, "gamma": 61.13}, "sites": [["Yb", "1a", 0, 0, 0], ["Mn", "1f", 0.5, 0, 0.5], ["F", "2i", 0.152, 0.4917, 0.2531], ["F", "2i", 0.2665, 0.9007, 0.7264], ["F", "2i", 0.369, 0.9069, 0.2641]], "relaxed_in": "r²SCAN+U (U = 1.7 eV on Mn)", "starting_structure": "a guess, made by putting other elements into another crystal's structure, and relaxing or resizing it with learned potentials"}, "ground_state": {"method": "r²SCAN+U", "program": "dft", "energy_above_hull_meV_per_atom": 51, "magnetic_order": "ferrimagnetic"}, "notes_on_the_results": {"notes": ["The shift to HSE06's gap, of 2.78 eV, is probably set by d or f levels. It would then be false for the other transitions, and this spectrum far from the real one.", "Every transition is moved up by 2.78 eV, which makes the least direct gap 3.46 eV, as in HSE06. The band gap in HSE06 is 3.32 eV, and without phonons nothing is absorbed between the two.", "The transition across r²SCAN+U's least direct gap, at the zone-boundary point k = (0.5, 0, 0), is forbidden or nearly so: its Kane energy 2|p|²/m is under 0.01 eV. No transition at that point up to 3.0 eV higher has a mean Kane energy of 1 eV.", "Some polarisation reaches 1 per μm at 3.46 eV, and at 4.05 eV all of them do, a spread of 0.58 eV. The first polarisation lies nearly perpendicular to the ac plane and the last at 41° from a, 87° apart.", "Up to 10 eV, the mean ε₂, smoothed by 0.1 eV, has 6 peaks, of which the lowest in energy and the most prominent are 2.8 at 3.8 eV, 0.37 at 5.4 eV, 0.72 at 8.3 eV and 2.1 at 9.2 eV.", "The shift exceeds the gap that it corrects, so the strength of the absorption near the edge is uncertain. Where that absorption is strong, the index is uncertain too, even at long wavelengths. In a magnet one shift for all transitions is crude, and those within an ion's own shell, which colour many such crystals, are missing. r²SCAN+U misplaces the f levels of Yb, so the transitions from or to them are unreliable.", "The remaining notes are on the crystal's structure and ground state.", "The crystal's relaxation began in space group R-3 with 8 atoms in the primitive cell, and didn't keep that symmetry."]}, "run_times": {"this_property": ["HSE06 single point (8 atoms, 4×4×4 k-mesh, spin-polarised): 3.3 min on 16 vCPUs (AMD EPYC).", "r²SCAN+U single point with independent-particle optics, 2 runs (8 atoms, 392 k-points, spin-polarised): 90 s (1 k-point for the optics, 22 empty bands) and 5.5 min (36 empty bands, k·p interpolation between the k-points) on 16 vCPUs.", "Together these used 2.8 vCPU-hours."]}}